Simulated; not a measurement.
{"formula": "RhTeAt", "space_group": "C2/m", "property": "one free layer's structure and bands, and the energy to peel it off the crystal", "method": {"name": "r²SCAN+rVV10, with HSE06 for the gap that is marked so", "program": "dft", "known_error": "In our tests its exfoliation energies lay within the wide scatter of measurements for three crystals and 35% under the one measurement for a fourth, the gaps of 11 monolayers were on average a fifth narrower than tunnelling spectra give on a substrate (which itself narrows them), and the ionisation energies of three dichalcogenides were within 0.15 eV of the usual values on a substrate, so that with the narrow gaps their affinities came out 0.4 to 0.6 eV too large, while wide-gap BN's ionisation energy was 1.5 eV too small. Those tests were all without HSE06."}, "notes": ["X lies along the layer's a, and Y along its b.", "Here k is in the reciprocal vectors of the layer's cell.", "The layer's other figures leave out spin–orbit coupling.", "The layer was relaxed with about 14 Å of vacuum between its images, keeping its symmetry, and wasn't tested for distortions or unstable vibrations. Its cell is converged to about 0.3% by its stress, with any steps made between relaxations in fixed cells.", "The space group and the ground state are the bulk crystal's, as are the sizes of the errors in the later notes, though their warnings about the method hold for the layer too.", "The remaining notes are on the crystal's structure and ground state.", "Nearly all the compounds of At from which the hull is built are copies of like elements' compounds, so a missing competing phase is likelier than usual.", "Spin–orbit coupling, left out unless a result names it, is strong in At. In our r²SCAN tests it raised four astatides' formation energies by 0.2 eV per At atom, lowered KAtF₄'s by as much, and narrowed the astatides' gaps by up to 0.9 eV.", "With spin–orbit coupling a gap in r²SCAN+rVV10 is usually too narrow, so it needn't be nearer the real one than the gap without."], "caution": "Some of these results are doubtful; see the notes after them.", "values": {"exfoliation_energy_meV_per_Å2": 18.5, "exfoliation_energy_meV_per_atom": 85, "layer_band_gap_eV": 0.86, "layer_gap_is_direct": false, "layer_least_direct_gap_eV": 1.01, "layer_valence_top_at": "a point near k = (0.12, 0.5)", "layer_conduction_bottom_at": "Y", "layer_band_gap_hse06_eV": 1.25, "layer_band_gap_with_spin_orbit_eV": 0.28, "layer_ionisation_energy_eV": 5.04, "layer_electron_affinity_eV": 4.18, "layer_magnetic_order": "none", "layer_thickness_between_outermost_nuclei_Å": 3.28, "layer_strain_when_freed_percent": -0.7, "layer_spacing_in_the_crystal_Å": 6.3, "shortest_contact_between_layers_Å": 3.98}, "structure": {"free_layer": {"layer_group_in_its_standard_setting": "p2_1/m11", "cell": {"a": 3.896, "b": 7.002, "gamma": 90.0}, "columns": ["element", "x", "y", "height_Å"], "atoms": [["Rh", 0.75, 0.2603, -0.011], ["Rh", 0.25, 0.7397, 0.011], ["Te", 0.25, 0.4226, -1.312], ["Te", 0.75, 0.5774, 1.312], ["At", 0.75, 0.922, -1.638], ["At", 0.25, 0.078, 1.638]], "relaxed_in": "r²SCAN+rVV10"}, "bulk_crystal": {"cell": {"a": 14.383, "b": 3.924, "c": 7.051, "beta": 118.79}, "sites": [["Rh", "4i", 0.2495, 0, 0.2387], ["Te", "4i", 0.1473, 0, 0.8196], ["At", "4i", 0.3782, 0, 0.7012]], "relaxed_in": "r²SCAN+rVV10", "starting_structure": "a guess, made by putting other elements into another crystal's structure, with its cell estimated from like compounds, by learned potentials and a fit to DFT's volumes"}}, "ground_state": {"method": "r²SCAN+rVV10", "program": "dft", "energy_above_hull_meV_per_atom": 6, "magnetic_order": "none"}, "notes_on_the_results": {"notes": ["Where the edges lie is less sure than the gap, since other valleys may come close.", "In HSE06, by the DFT code, at the same positions and without spin–orbit coupling, the layer's gap is 1.25 eV, indirect by 0.25 eV. The crystal's gap in HSE06 is 0.47 eV.", "In the DFT code's r²SCAN+rVV10, the layer's gap is 0.28 eV with spin–orbit coupling and 0.86 eV without. The gaps alone don't show whether it has inverted the bands.", "The shortest contact between the crystal's layers is At–At, which may be partly a chemical bond, unlike those in the van der Waals crystals of our tests.", "The remaining notes are on the crystal's structure and ground state.", "In r²SCAN+rVV10, a gap as narrow as this crystal's is often half the real one, or less.", "Spin–orbit coupling takes the ground state's density of states at the Fermi level from 0.00 to 0.15 per eV per atom."]}, "run_times": {"this_property": ["r²SCAN+rVV10 single point, 12 runs (6 atoms): from 30 s to 55 s (both of those: 240 k-points) on 4 vCPUs, summing to 8.2 min.", "r²SCAN+rVV10 single point (6 atoms, 240 k-points): 18 s on 16 vCPUs (Intel Xeon).", "r²SCAN+rVV10 relaxation in a fixed cell, 4 runs (6 atoms, 40 k-points, cell with vacuum): from 34 s (4 steps) to 44 s (5 steps) on 16 vCPUs (AMD EPYC), summing to 2.5 min.", "r²SCAN+rVV10 single point with band energies, 4 runs (6 atoms, 24 k-points, cell with vacuum): from 14 s to 20 s (both of those: bands at 50 k-points) on 16 vCPUs (AMD EPYC), summing to 71 s.", "HSE06 single point with band energies (6 atoms, 32 k-points, bands at 8 k-points, cell with vacuum): 53 s on 32 vCPUs (Intel Xeon).", "HSE06 single point with band energies, 2 runs (6 atoms, 108 k-points): 36 s (bands at 5 k-points) and 43 s (bands at 6 k-points) on 16 vCPUs (AMD EPYC).", "HSE06 single point (6 atoms, 32 k-points, cell with vacuum): 28 s on 32 vCPUs (Intel Xeon).", "HSE06 single point (6 atoms, 108 k-points): 32 s on 16 vCPUs (Intel Xeon).", "r²SCAN+rVV10+SOC single point with band energies, 2 runs (6 atoms, 30 k-points): 52 s (bands at 16 k-points) and 7.3 min (with a search for the band edges over many further k-points) on 16 vCPUs (AMD EPYC).", "Together these used 5.0 vCPU-hours."]}}